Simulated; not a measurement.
{"formula": "Cs3Tl3CdBr8", "space_group": "R-3m", "property": "Bader charges", "method": {"name": "r²SCAN+rVV10, with Bader's analysis of the density", "program": "our DFT code", "known_error": "In our tests on over 100 crystals, our DFT code's and VASP's mean charges of an element differed by 0.01 e in the median, and by about 0.3 e at most, in perchlorates, where our DFT code's match a calculation with all the electrons."}, "notes": ["Sites are numbered by element in the order of the structure's list, and are given only where an element's atoms differ by 0.05 e or more.", "A Bader charge is not an oxidation state: in a salt it's usually smaller, and in an alloy it also counts how the atoms share the space.", "Our own script averages the atoms' charges, and gives any maximum of the density on a bond between two like atoms of a non-metal or metalloid to those atoms.", "The values leave out spin–orbit coupling.", "The remaining notes are on the crystal's structure and ground state.", "Without spin–orbit coupling, the gap in r²SCAN+rVV10 of a halide of Tl or Pb is typically about 10% too narrow.", "With spin–orbit coupling a gap in r²SCAN+rVV10 is usually too narrow, so it needn't be nearer the real one than the gap without."], "values": {"mean_charges_e": {"Cs": 0.84, "Tl": 0.68, "Cd": 1.11, "Br": -0.71}, "charges_of_unlike_sites_e": {"Br1": -0.74, "Br2": -0.69}, "mean_basin_volumes_Å3": {"Cs": 39.1, "Tl": 34.1, "Cd": 17.5, "Br": 40.7}}, "structure": {"cell": {"a": 9.9, "c": 22.28}, "sites": [["Cs", "9d", 0.5, 0, 0.5], ["Tl", "9e", 0.5, 0, 0], ["Cd", "3b", 0, 0, 0.5], ["Br", "6c", 0, 0, 0.2587], ["Br", "18h", 0.1334, 0.8666, 0.5739]], "relaxed_in": "r²SCAN+rVV10", "starting_structure": "a calculated one from the Alexandria database"}, "ground_state": {"method": "r²SCAN+rVV10", "program": "our DFT code", "energy_above_hull_meV_per_atom": 68, "magnetic_order": "none"}, "notes_on_the_results": {"notes": ["The basins leave out 11% of the cell, where the density is under 0.001 electrons per bohr³."]}, "run_times": {"this_property": ["Our DFT code, r²SCAN+rVV10 single point with Bader charges (15 atoms, 4×4×4 k-mesh): 49 s on 4 vCPUs (Intel Xeon)."]}}